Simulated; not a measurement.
{"formula": "YCo2P2", "space_group": "P-3m1", "property": "electric field gradients and quadrupole couplings", "method": {"name": "r²SCAN", "program": "dft", "known_error": "In our tests on 74 crystals, 83 quadrupole couplings of various elements lay typically 10% from the measured ones, and within 25% four times in five, though small ones can be far off."}, "notes": ["The gradients are for atoms at rest. Vzz is the tensor's principal value of largest size. A coupling is the size of eQVzz/h, for the isotope's tabulated quadrupole moment Q (Stone, IAEA, INDC(NDS)-0833, 2021).", "The remaining notes are on the crystal's structure and ground state.", "r²SCAN puts the magnetic metals Cr, Fe and Co too low in energy beside many of their compounds, so one that has been made can seem unstable, most of all where that element is among its competing phases."], "caution": "Some of these results are doubtful; see the notes after them.", "structure": {"cell": {"a": 3.716, "c": 6.356}, "sites": [["Y", "1a", 0, 0, 0], ["Co", "2d", "1/3", "2/3", 0.3679], ["P", "2d", "1/3", "2/3", 0.7098]], "relaxed_in": "r²SCAN", "starting_structure": "a calculated one from the Alexandria database"}, "values": {"sites": {"Y": {"Vzz_1e21_V_per_m2": -0.68, "asymmetry": 0.0}, "Co": {"Vzz_1e21_V_per_m2": 2.92, "asymmetry": 0.0, "Vzz_axis": "along c (towards a neighbouring P)", "isotope": "59Co", "quadrupole_coupling_size_MHz": 29.7, "highest_NQR_line_MHz": 6.36}, "P": {"Vzz_1e21_V_per_m2": -0.74, "asymmetry": 0.0}}}, "ground_state": {"method": "r²SCAN", "program": "dft", "energy_above_hull_meV_per_atom": 85, "magnetic_order": "none"}, "notes_on_the_results": {"notes": ["By Löwdin's projections, Co's d orbitals hold 8.00 electrons, and dxy + dx²−y² − (dxz + dyz)/2 − dz² is +0.11, with z along the axis of Vzz. These counts move charge from anions to cations, so they compare only between sites with like neighbours, and to about 0.03 electron. A positive imbalance makes Vzz more positive, but uneven p orbitals, which aren't counted, often outweigh it.", "At Y and P, a coarser mesh of k-points may change the gradient by up to a quarter, or by 0.04 × 10²¹ V/m² where it is small.", "The remaining notes are on the crystal's structure and ground state.", "The crystal lies 85 meV per atom above another structure of this formula, one built by analogy with a form of SmCo₂P₂, in space group I4/mmm."]}, "run_times": {"this_property": ["r²SCAN single point with electric field gradients (5 atoms, 6,292 k-points): 18 s on 16 vCPUs (Intel Xeon).", "r²SCAN single point with electric field gradients (5 atoms, 2,890 k-points): 23 s on 4 vCPUs (Intel Xeon).", "r²SCAN single point (5 atoms, 1,352 k-points): 14 s on 4 vCPUs (Intel Xeon).", "Together these used 7.3 vCPU-minutes."]}}